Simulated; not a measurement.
{"formula": "SrYPt4Si4", "space_group": "P4mm", "property": "phonon-limited electrical resistivity", "method": {"name": "An attempt at harmonic phonons and their coupling to the electrons by linear response in r²SCAN, without spin–orbit coupling, and then at the Boltzmann equation, whose result our own script scales to the converged plasma energy", "program": "dft", "known_error": "In our tests, several metals that have been made had an imaginary phonon in PBEsol, and of the 48 that didn't, three had one in r²SCAN."}, "notes": ["The DFT code relaxed the crystal again in r²SCAN, where its volume is the same. Linear response gave its harmonic phonons and their coupling to the electrons, on a mesh that stands for a supercell 12 Å wide. The electrons' smearing of 0.4 eV, with which the phonons were calculated, can hide a weak charge-density wave. For the sums over the Fermi surface, the phonons and their coupling were interpolated onto a much denser mesh.", "Spin–orbit coupling is left out, which may matter with Pt."], "caution": "Some of these results are doubtful; see the notes after them.", "values": {"resistivity_300K_microohm_cm": null}, "structure": {"cell": {"a": 4.23, "c": 9.909}, "sites": [["Sr", "1a", 0, 0, 0], ["Y", "1b", 0.5, 0.5, 0.4893], ["Pt", "1a", 0, 0, 0.3745], ["Pt", "1b", 0.5, 0.5, 0.1283], ["Pt", "2c", 0.5, 0, 0.7404], ["Si", "1a", 0, 0, 0.6147], ["Si", "1b", 0.5, 0.5, 0.8731], ["Si", "2c", 0.5, 0, 0.2514]], "relaxed_in": "r²SCAN", "starting_structure": "a calculated one, made by putting other elements into a structure from the Materials Project or the Crystallography Open Database and relaxing it with the learned potential PET-OMat"}, "ground_state": {"method": "r²SCAN", "program": "dft", "energy_above_hull_meV_per_atom": 15, "magnetic_order": "none"}, "notes_on_the_results": {"notes": ["No value is given. In r²SCAN it has an imaginary harmonic phonon, of 4.2i meV at q = (0.33, 0, 0) in the reciprocal axes of the cell that is given. The crystal may distort, or be held by its atoms' own motion, or the functional may be wrong. A mode this small can also come from too few k-points. In that phonon, Pt has 61% of the atoms' mean square displacement and Si 35%. That displacement is 100% in the plane of a and b. Of the mean square motion between Pt and its nearest neighbours (Si), 6% is along the bonds and the rest across them. There were 3 runs, in which the phonons' mesh, the k-points and the Fermi surface's mesh stood for supercells of the following widths. At 12, 36 and 96 Å, some phonons came out imaginary between the calculated wavevectors, and λ was 0.79. At 16, 31 and 93 Å, a calculated phonon was imaginary, at 1.5i meV. At 20, 40 and 119 Å, a calculated phonon was imaginary, at 4.2i meV. The last run that gave numbers is the one at 12, 36 and 96 Å.", "The run's numbers follow all the same. They may be far off.", "By the Boltzmann equation, phonons give a perfect crystal 39.3 μΩ cm at 300 K, as the inverse of its mean conductivity. It is 28.5 in the plane of a and b, and 165 along c.", "Carriers, in r²SCAN: a plasma energy of 4.75 eV, 0.41 states per eV per atom at the Fermi level, and a root mean square speed of 0.61 × 10⁶ m/s. The plasma energy is a root mean square over directions. It is 5.63 in the plane of a and b, and 2.07 along c.", "Scattering: λ = 0.79, and λ_tr = 0.91 with each collision counted by how much it turns the current. Half of λ_tr comes from phonons under 7.8 meV. The lifetime, by Drude's formula, is 5.52 fs.", "In μΩ cm, the resistivity is 1207 λ_tr over the square of the plasma energy in eV, times 0.97 for how fully 300 K excites the phonons, and times 0.83 for the rest: the current favours the states that scatter least, and the bands change within kT of the Fermi level. With only the temperature and the phonons' excitation changed, as in Ziman's formula, it rises by 0.353% per K at 300 K, and falls to 7.94 μΩ cm at 77 K, where that formula errs high. Half of the resistivity at 77 K comes from phonons under 6.7 meV.", "The mean free path, weighted by the current, is 4.35 nm. A square wire 8 nm wide along a, the best of three directions at right angles, would have 38.1 μΩ cm, if its walls scatter every electron diffusely. Wires in other directions may differ: in our two tests on cubic metals, they gave up to 7% more in NiAl, and about twice as much in ReO₃.", "By Drude's formula, the resistivity is scaled from the plasma energy on the Fermi surface's mesh to the converged one. The mean free path isn't scaled, and its change with the mesh isn't given. With an eighth of the points on the mesh for the Fermi surface, the resistivity comes out 2% higher, and changes by up to 2% along single directions, and the wire's differs by 1%. The full mesh's density of states is within 3% of the converged one. These numbers are from the run at 12, 36 and 96 Å. At q = (0, 0, 0.5), q = (0.5, 0, 0.5) and q = (0.5, 0.5, 0.5) in the reciprocal axes of the cell that is given, where a distortion would double the primitive cell, the phonons are merely interpolated, so an instability there could be missed. The usual correction of the interpolated phonons, from a finer mesh of k-points, couldn't be had, so they are interpolated plainly, which can put λ a fifth or more off."]}, "run_times": {"this_property": ["r²SCAN single point, 2 runs (10 atoms): 14 s (64 k-points) and 26 s (486 k-points) on 4 vCPUs (Intel Xeon).", "r²SCAN relaxation (10 atoms, 256 k-points, 3 steps): 7 s on 16 vCPUs (Intel Xeon).", "r²SCAN DFPT electron–phonon coupling with its ground state, Boltzmann resistivity and Eliashberg equations (10 atoms, 216 k-points, 8-point q-mesh, 4,096-point fine k- and q-mesh): 32 min on 60 vCPUs (Intel Xeon).", "r²SCAN DFPT electron–phonon coupling with its ground state, Boltzmann resistivity and Eliashberg equations, completed despite an imaginary phonon (10 atoms, 128 k-points, 16-point q-mesh, 3,456-point fine k- and q-mesh): 20 min on 60 vCPUs (Intel Xeon).", "r²SCAN DFPT electron–phonon coupling with its ground state, Boltzmann resistivity and Eliashberg equations, stopped early after an imaginary phonon (10 atoms, 288 k-points, 36-point q-mesh): 11 min on 60 vCPUs (Intel Xeon).", "Together these used 63 vCPU-hours."]}}